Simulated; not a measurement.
{"formula": "TaW", "space_group": "Fd-3m", "property": "electron–phonon coupling and superconductivity", "method": {"name": "Harmonic phonons and their coupling to the electrons by linear response in r²SCAN, without spin–orbit coupling, and then the isotropic Eliashberg equations, with an assumed μ* of 0.13, the conventional value (arXiv:cond-mat/9604124), which we take at the phonons' root mean square energy", "program": "dft", "known_error": "In our tests on 39 superconductors it gave 0.3 to 5.5 times the measured transition temperature, and typically 1.3 times, on 20 its λ was typically 1.5 times the value inferred from experiment, and a few metals that hardly superconduct, or don't, got transitions of up to 12 K."}, "notes": ["The mesh of phonons stands for a supercell 14 Å wide. The electrons' smearing of 0.4 eV, with which the phonons were calculated, can hide a weak charge-density wave.", "Spin–orbit coupling is left out, which may matter with Ta and W.", "A transition temperature of zero means that none was found down to 0.1 K.", "Our own script gets the gap at 0 K, which is Δ and not 2Δ, from the isotropic transition by Mitrović's fit, the coherence length from that gap, and the penetration depth from λ and the plasma energy, as means over directions for a crystal without defects."], "caution": "Some of these results are doubtful; see the notes after them.", "structure": {"origin_choice": 2, "cell": {"a": 6.449}, "sites": [["Ta", "8a", 0.125, 0.125, 0.125], ["W", "8b", 0.375, 0.375, 0.375]], "relaxed_in": "r²SCAN", "starting_structure": "an ordered model of a disordered alloy, made by putting other elements into a structure from the Materials Project or the Crystallography Open Database and relaxing it with the learned potential PET-OMat"}, "values": {"electron_phonon_coupling_lambda": 0.4, "lambda_by_the_element_that_moves": {"Ta": 0.2, "W": 0.2}, "three_lowest_branches_share_of_lambda_percent": 40, "most_strongly_coupled_share_of_the_zone_that_gives_half_of_lambda_percent": 36, "superconducting_temperature_K": 0.27, "superconducting_temperature_at_other_mu_star_K": {"0.10": 0.65, "0.16": 0}, "superconducting_temperature_anisotropic_K": 0.32, "superconducting_temperature_by_mcmillans_formula_K": 0.33, "superconducting_temperature_by_allen_and_dynes_formula_K": 0.33, "superconducting_gap_meV": 0.041, "london_penetration_depth_nm": 30, "coherence_length_nm": 2700, "sommerfeld_coefficient_with_phonon_enhancement_mJ_per_K2_per_mol_of_formula_units": 4.8, "states_of_both_spins_at_fermi_level_per_eV_per_atom": 0.72, "plasma_energy_eV": 7.9, "root_mean_square_fermi_speed_1e6_m_per_s": 0.74, "coupling_weighted_logarithmic_mean_phonon_energy_meV": 15, "coupling_weighted_root_mean_square_phonon_energy_meV": 17, "lambda_times_mean_square_phonon_energy_meV2": 120, "phonon_energy_below_which_half_of_lambda_lies_meV": 18, "highest_phonon_energy_meV": 25}, "ground_state": {"method": "r²SCAN", "program": "dft", "energy_above_hull_meV_per_atom": 39, "magnetic_order": "none"}, "notes_on_the_results": {"notes": ["The anisotropic transition temperature is from equations that let the gap vary over the Fermi surface, and follow the density of states away from the Fermi level. At a quarter of that temperature, the middle 90% of the states at the Fermi level have gaps of 0.034 to 0.057 meV, a spread of 50% of their mean. With a transition under 1 K, that spread is unsure, and isn't among the values.", "With an eighth of the points on the mesh for the Fermi surface, λ comes out 2% higher, and the transition within 0.1 K. The full mesh's density of states is within 3% of the converged one. The phonons' own mesh wasn't refined. The phonons were calculated directly at none of the wavevectors that would double the primitive cell, so an instability there could be missed.", "The remaining notes are on the crystal's structure and ground state.", "The crystal lies 39 meV per atom above another structure of this formula, one from OQMD in space group Imma."]}, "run_times": {"this_property": ["r²SCAN single point (4 atoms, 5×5×5 k-mesh): 3 s on 4 vCPUs (AMD EPYC).", "r²SCAN relaxation, 2 runs (4 atoms, 4 steps): 5 s (8×8×8 k-mesh) and 8 s (15×15×15 k-mesh) on 4 vCPUs (AMD EPYC).", "r²SCAN DFPT electron–phonon coupling with its ground state, Boltzmann resistivity and Eliashberg equations (4 atoms, 9×9×9 k-mesh, 3×3×3 q-mesh, 22×22×22 fine k- and q-mesh): 9.2 min on 16 vCPUs (AMD EPYC).", "Together these used 2.5 vCPU-hours."]}}